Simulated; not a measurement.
{"series": "A molecule breaks one of a surface atom's bonds (the etchant: F₂; the proton's relay: none; the surface: Si(100)-(2×1), with one F on each dimer atom; the site: 1; the atom's end groups at first: F; the atom's replaced neighbours: 1 Ge; the kind of bond: one to the solid; the earlier steps' gas: F₂)", "what_changes": "the number of earlier steps on that atom, and where an atom has unlike bonds the one that breaks", "about": "These values are gathered from the members' own records, and the series may have further members that aren't given here. A pair of members is compared in the methods that have both. The methods disagree on it if two put it in opposite orders, each by more than any stated margin, and it's otherwise too close to tell if one is within that margin. Signs are counted likewise. A percentage is null where the mean size is within the margin. Agreement between methods doesn't show that they're right.", "quantities": [{"quantity": "the reaction energy, in eV", "methods_and_checks": ["Plane-wave PAW DFT on slabs in VASP 6.6.1, with no zero-point terms. A learned potential proposed the structures, r²SCAN+rVV10 converged them, and any other method is a single point on those. Where 17 saddles from the same search were set against experiments, mostly for small molecules on silicon and metals, r²SCAN+rVV10's energy from the gas was off by 0.38 eV on average (70% of their mean size), and too low in 16. Against seven measured activation energies of eliminations from silanes, halodisilanes and germanes in the gas, r²SCAN+rVV10 with zero-point terms was off by 0.18 eV on average (8%), and missed our mark on the changes between like reactions (0.28 eV off, or about 100% of their mean size). On those molecules ωB97M-V (7%) and CCSD(T) (5%) met our marks. The highest step of one atom's removal didn't predict the measured activation energies of eight whole etches of Si and SiO₂, and missed our mark. Three of those, all by halogens or their atoms, had a stage for which no path to a stable product was found, and the other five were off by 0.8 eV on average (about 80%). These checks, and any counts of repeated searches, are from calculations in our DFT code, another code. The quickest 26 of 28 steps that were searched afresh in both codes had the same sort of outcome, though in one a search found only a part of the path. Their r²SCAN+rVV10 barriers and other energies differed by a mean 0.018 eV (under 2%), and by at most 0.05 eV but for two reaction energies (0.13 and 0.28 eV), whose searches probably found different products. The other 2 weren't compared. RPBE has no dispersion term, so can put a state that dispersion binds, as it does a large adsorbed molecule, far too high. The methods' agreement is therefore also counted without it."], "members": [{"member": "0, (*Ge)(*Si)(*SiF)SiF, bond to *Ge (a back bond)", "note": "Its own record lists a doubt. A search for the etchant's first reaction there has a record of its own.", "r²SCAN+rVV10": -6.52, "HSE06-D3(BJ)": -6.19, "rev-vdW-DF2": -6.14, "RPBE": -5.47}, {"member": "0, (*Ge)(*Si)(*SiF)SiF, bond to *Si (a back bond)", "note": "Its own record lists a doubt. A search for the etchant's first reaction there has a record of its own.", "r²SCAN+rVV10": -7.25, "HSE06-D3(BJ)": -6.91, "rev-vdW-DF2": -6.82, "RPBE": -6.17}, {"member": "1, (*Ge)(*Si)SiF₂, bond to *Si (a back bond)", "note": "Its own record lists a doubt. A search for the etchant's first reaction there has a record of its own. It's to the lowest product found. The first search's product gives -7.51 eV in r²SCAN+rVV10.", "r²SCAN+rVV10": -7.86, "HSE06-D3(BJ)": -7.53, "rev-vdW-DF2": -7.38, "RPBE": -6.74}], "agreement": {"margin": 0.03, "all methods but RPBE": {"on_each_member's_sign": {"agree": 3, "disagree": 0}, "on_each_pair's_order": {"agree": 3, "disagree": 0}}, "all methods": {"on_each_member's_sign": {"agree": 3, "disagree": 0}, "on_each_pair's_order": {"agree": 3, "disagree": 0}}, "HSE06-D3(BJ) against r²SCAN+rVV10": {"on_each_member's_sign": {"agree": 3, "disagree": 0}, "on_each_pair's_order": {"agree": 3, "disagree": 0}, "mean_difference": 0.333, "mean_absolute_difference_as_percent_of_the_mean_size": 4.6, "mean_absolute_difference_in_changes_between_members_as_percent_of_their_mean_size": 0.7}, "rev-vdW-DF2 against r²SCAN+rVV10": {"on_each_member's_sign": {"agree": 3, "disagree": 0}, "on_each_pair's_order": {"agree": 3, "disagree": 0}, "mean_difference": 0.43, "mean_absolute_difference_as_percent_of_the_mean_size": 6.0, "mean_absolute_difference_in_changes_between_members_as_percent_of_their_mean_size": 7.5}, "RPBE against r²SCAN+rVV10": {"on_each_member's_sign": {"agree": 3, "disagree": 0}, "on_each_pair's_order": {"agree": 3, "disagree": 0}, "mean_difference": 1.08, "mean_absolute_difference_as_percent_of_the_mean_size": 15.0, "mean_absolute_difference_in_changes_between_members_as_percent_of_their_mean_size": 5.2}}}]}